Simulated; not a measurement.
{"formula": "YNiRhGe2", "space_group": "P4/nmm", "property": "electric field gradients and quadrupole couplings", "method": {"name": "r²SCAN", "program": "our DFT code", "known_error": "In our tests on 74 crystals, 83 quadrupole couplings of various elements lay typically 10% from the measured ones, and within 25% four times in five, though small ones can be far off."}, "notes": ["The gradients are for atoms at rest. Vzz is the tensor's principal value of largest size. A coupling is the size of eQVzz/h, for the isotope's tabulated quadrupole moment Q (Stone, IAEA, INDC(NDS)-0833, 2021). A site's number counts its element's sites in the structure's order.", "The gradient at Ni is less sure than the known error says. In our repeats of gradients over 0.3 × 10²¹ V/m² that passed our other checks, our DFT code's and VASP's sizes differed by over a quarter at 17 of 48 sites of Ni and 12 of 44 of Ir, against 4% of all others."], "caution": "Some of these results are doubtful; see the notes after them.", "values": {"sites": {"Y": {"Vzz_1e21_V_per_m2": 0.19, "asymmetry": 0.0}, "Rh": {"Vzz_1e21_V_per_m2": 1.57, "asymmetry": 0.0}, "Ni": {"Vzz_1e21_V_per_m2": -1.45, "asymmetry": 0.0, "isotope": "61Ni", "quadrupole_coupling_size_MHz": 5.69, "highest_NQR_line_MHz": 2.85}, "Ge1": {"Vzz_1e21_V_per_m2": -9.18, "asymmetry": 0.0, "Vzz_axis": "along c", "isotope": "73Ge", "quadrupole_coupling_size_MHz": 43.5, "highest_NQR_line_MHz": 7.25}, "Ge2": {"Vzz_1e21_V_per_m2": -3.75, "asymmetry": 0.0, "Vzz_axis": "along c (towards a neighbouring Ni)", "isotope": "73Ge", "quadrupole_coupling_size_MHz": 17.8, "highest_NQR_line_MHz": 2.96}}}, "structure": {"origin_choice": 2, "cell": {"a": 4.104, "c": 9.764}, "sites": [["Y", "2c", 0.25, 0.25, 0.2594], ["Rh", "2a", 0.75, 0.25, 0], ["Ni", "2c", 0.25, 0.25, 0.622], ["Ge", "2b", 0.75, 0.25, 0.5], ["Ge", "2c", 0.25, 0.25, 0.8605]], "relaxed_in": "r²SCAN", "starting_structure": "a guess, made by putting other elements into a known structure and scaling its cell"}, "ground_state": {"method": "r²SCAN", "program": "our DFT code", "energy_above_hull_meV_per_atom": 0, "magnetic_order": "none"}, "notes_on_the_results": {"notes": ["By Löwdin's projections, Ge1's p orbital along the axis of Vzz holds 1.17 electrons, and the two across it 0.94 each on average; Ge2's p orbital along the axis of Vzz holds 1.04 electrons, and the two across it 1.00 each on average. These counts move charge from anions to cations, so they compare only between sites with like neighbours, and to about 0.03 electron. In our tests such counts followed large changes of a gradient, but not always those of about 10%.", "At Y, Rh and Ni, a coarser mesh of k-points may change the gradient by up to a quarter, or by 0.04 × 10²¹ V/m² where it is small."]}, "run_times": {"this_property": ["Our DFT code, r²SCAN single point with electric field gradients (10 atoms, 2,352 k-points): 31 s on 16 vCPUs (Intel Xeon).", "Our DFT code, r²SCAN single point with electric field gradients (10 atoms, 1,152 k-points): 63 s on 4 vCPUs (Intel Xeon).", "Our DFT code, r²SCAN single point (10 atoms, 576 k-points): 27 s on 4 vCPUs (Intel Xeon).", "Together these used 14 vCPU-minutes."]}}